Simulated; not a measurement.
{"material": "Al0.67Sc0.33N with B on 8.33% of the cation sites, as a (0001) film at -2% biaxial strain", "series": ["Wurtzites with 4 B on cation sites, in a cell of 48 formula units, as a film at -2% strain: the host changes", "Al0.67Sc0.33N with 4 B on cation sites, in a cell of 48 formula units, as a film: the strain changes", "Al0.67Sc0.33N with 4 X on cation sites, in a cell of 48 formula units, as a film at -2% strain: the element X changes", "Al0.67Sc0.33N with n B on cation sites, in a cell of 48 formula units, as a film at -2% strain: the number n changes"], "method": "Plane-wave PAW DFT in our DFT code, with static nuclei, in a neutral periodic cell of 48 formula units, Al28Sc16B4N48. Structures were searched with the learned potential PET-MAD, which also proposed the steps, and relaxed on r²SCAN+rVV10's forces at the k-point (¼, ¼, ¼). Values in r²SCAN, PBEsol and LDA are each relaxed again in that functional, on its own lattice, and HSE06's are single points on the r²SCAN+rVV10 structures. Energies, gaps and charges are taken on four k-points that include Γ, after a search for lower electronic states, which also tries spin in the main method, and in the others if the gap is narrow. A gap is between the last filled and the first empty level there, a defect's included. The smooth cutoff is centred at 570 eV, or 510 eV in HSE06. The film is a bulk cell with no surfaces, whose plane is held at this strain from the same composition's stress-free wurtzite phase (positive is tensile). Its height is free. The cations are in one fixed quasi-random arrangement. Coordinations are Hoppe's effective ones, with their weighted bond lengths. The layered structure is the wurtzite's own cell, relaxed with each column's mean buckling held at zero, so it needn't be a minimum. Two cells' levels are lined up by the mean electrostatic potential at their N atoms. There is no vibrational, surface or interface energy.", "known_errors": ["The checks against measurements give mean differences, for r²SCAN+rVV10 unless another method is named. Our marks were set beforehand. A value's is in brackets, and changes between compositions or stresses have to be within 50% of their size, with 80% going the right way.", "The lattice constant a, against AlScN and GaScN films: 0.8% off on 13 values (mark 1%); the changes are 31% off; 9 of 9 go the right way. This met our marks.", "The ratio c/a, against AlScN, AlBN, GaScN and ZnMgO films: 0.9% off on 20 values (mark 1.5%); the changes are 33% off; 12 of 12 go the right way. This met our marks.", "The HSE06 gap, against AlScN, AlBN, AlYN and ZnMgO films: 12% off on 13 values (mark 10%); the changes are 39% off; 7 of 8 go the right way. This missed our marks.", "The dopant's share past which rock salt is lower than wurtzite, against where it first appears in films: 33% off on 4 values (mark 25%). This missed our marks. It's 49% against 35 to 40% in AlScN, 37% against 58% in ZnMgO, and 19% against 30% in AlCrN.", "Other dopants weren't checked, nor the effects of vacancies or strain.", "VASP's r²SCAN+rVV10 differs by 1% on 7 energies (of 339 meV per formula unit on average).", "In undoped crystals, on 33 energies (of 350 meV per formula unit on average), the differences from the RPA are 3% for r²SCAN+rVV10, 5% for r²SCAN, 9% for PBEsol, 6% for LDA and 4% for HSE06.", "A doped cell's stress-free phases are searched twice, the second time harder. So a lower form may remain.", "Another quasi-random arrangement of the dopants changed 36 energies between phases by 5% on average, and 27 meV per formula unit at most."], "energy_over_the_wurtzite_phase_meV_per_formula_unit": {"layered hexagonal (held flat)": {"r²SCAN+rVV10": 268.2, "r²SCAN": 274.3, "PBEsol": 234.1, "LDA": 232.1, "HSE06": 266.3, "methods_agree_on_the_sign": "yes"}}, "lowest_of_these": {"r²SCAN+rVV10": "wurtzite", "r²SCAN": "wurtzite", "PBEsol": "wurtzite", "LDA": "wurtzite", "HSE06": "wurtzite"}, "changes": {"from": "Al0.67Sc0.33N with B on 8.33% of the cation sites, as a (0001) film at 0% biaxial strain", "the layered hexagonal (held flat) phase's energy over the wurtzite phase's, in meV per formula unit": {"r²SCAN+rVV10": 76.4, "r²SCAN": 73.6, "PBEsol": 76.5, "LDA": 79.8, "HSE06": 73.7, "methods_agree_on_the_sign": "yes"}, "the wurtzite phase's gap, in eV": {"r²SCAN+rVV10": 0.16, "r²SCAN": 0.15, "PBEsol": 0.16, "LDA": 0.18, "HSE06": 0.17, "methods_agree_on_the_sign": "yes"}, "the wurtzite phase's last filled and first empty levels, in eV": {"HSE06": [-0.07, 0.09]}}, "phases": {"wurtzite": {"search": "PET-MAD relaxed 17 starts, of which 16 kept this phase, and r²SCAN+rVV10 refined 1.", "r²SCAN+rVV10": {"a_A": 3.18, "c_A": 5.04, "c_over_a": 1.585, "mean_u": 0.3935, "least_and_most_buckling_of_a_column_A": [-0.12, 0.85], "volume_per_cation_site_A3": 22.07, "by_element": {"Al": {"coordination": 4.0, "bond_A": 1.887, "bader_charge_e": 2.5}, "Sc": {"coordination": 4.0, "bond_A": 2.07, "bader_charge_e": 1.88}, "B": {"coordination": 2.9, "bond_A": 1.501, "bader_charge_e": 2.25}, "N": {"coordination": 3.1, "bond_A": 1.829, "bader_charge_e": -2.27}}, "mean_stress_in_the_plane_GPa": -6.3}, "r²SCAN": {"a_A": 3.182, "c_A": 5.057}, "PBEsol": {"a_A": 3.187, "c_A": 5.026}, "LDA": {"a_A": 3.165, "c_A": 4.971}, "gap_eV": {"r²SCAN+rVV10": 2.94, "r²SCAN": 2.94, "PBEsol": 2.51, "LDA": 2.5, "HSE06": 3.81}}, "layered hexagonal (held flat)": {"r²SCAN+rVV10": {"a_A": 3.18, "c_A": 4.752, "c_over_a": 1.494, "mean_u": 0.5, "least_and_most_buckling_of_a_column_A": [0.0, 0.0], "volume_per_cation_site_A3": 20.81, "by_element": {"Al": {"coordination": 3.4, "bond_A": 1.828, "bader_charge_e": 2.51}, "Sc": {"coordination": 4.0, "bond_A": 2.036, "bader_charge_e": 1.86}, "B": {"coordination": 2.9, "bond_A": 1.481, "bader_charge_e": 2.27}, "N": {"coordination": 2.9, "bond_A": 1.789, "bader_charge_e": -2.27}}, "mean_stress_in_the_plane_GPa": -23.1}, "r²SCAN": {"a_A": 3.182, "c_A": 4.799}, "PBEsol": {"a_A": 3.187, "c_A": 4.691}, "LDA": {"a_A": 3.165, "c_A": 4.623}, "gap_eV": {"r²SCAN+rVV10": 2.23, "r²SCAN": 2.35, "PBEsol": 1.7, "LDA": 1.59, "HSE06": 3.03}, "last_filled_and_first_empty_levels'_shifts_from_the_wurtzite_phase_eV": {"HSE06": [0.4, -0.38]}}}, "r²SCAN+rVV10_structure_of_the_wurtzite_phase": {"cell_A": [[9.541, 0.0, 0.0], [0.0, 11.017, 0.0], [0.0, 0.0, 10.08]], "fractional_positions": {"Al": "0.0046 0.0053 0.0010; 0.1703 0.2449 0.0134; 0.9995 0.1627 0.2545; 0.9977 0.0110 0.5103; 0.1531 0.2587 0.4931; 0.9936 0.1857 0.7536; 0.1696 0.9334 0.2574; 0.9934 0.4973 0.4986; 0.0057 0.6736 0.7363; 0.1642 0.9238 0.7528; 0.3372 0.1725 0.2658; 0.5085 0.4097 0.2573; 0.5128 0.2508 0.5041; 0.3371 0.5016 0.0211; 0.5029 0.7447 0.9979; 0.5170 0.9213 0.2637; 0.5133 0.7461 0.5156; 0.5093 0.9086 0.7498; 0.8382 0.2435 0.9949; 0.6766 0.1624 0.2607; 0.6792 0.9974 0.5070; 0.8311 0.2545 0.5062; 0.6717 0.1607 0.7515; 0.8502 0.9174 0.2648; 0.6833 0.4956 0.5119; 0.8290 0.7509 0.5071; 0.6801 0.6534 0.7589; 0.8439 0.9176 0.7524", "Sc": "0.1493 0.4246 0.2201; 0.0074 0.4794 0.9122; 0.1550 0.7496 0.0231; 0.1544 0.7577 0.4688; 0.3414 0.9994 0.0037; 0.5116 0.2587 0.0056; 0.3436 0.0021 0.4947; 0.3226 0.1764 0.7391; 0.5024 0.4212 0.7489; 0.3496 0.6792 0.2510; 0.3324 0.4909 0.4754; 0.3178 0.6626 0.7449; 0.6784 0.9914 0.0053; 0.8256 0.4197 0.2372; 0.8408 0.7332 0.0053; 0.6746 0.6661 0.2546", "B": "0.1622 0.4217 0.6877; 0.9526 0.6547 0.2772; 0.7889 0.3860 0.7671; 0.6163 0.5202 0.0164", "N": "0.0029 0.0031 0.1911; 0.1677 0.2312 0.2005; 0.9910 0.1704 0.4447; 0.1445 0.4151 0.4303; 0.0022 0.0172 0.6973; 0.1417 0.2841 0.6840; 0.0071 0.1704 0.9412; 0.1791 0.4108 0.0004; 0.9748 0.5433 0.2026; 0.1741 0.7697 0.2270; 0.9724 0.6571 0.4278; 0.1548 0.9409 0.4412; 0.0383 0.5059 0.6891; 0.1539 0.7679 0.6826; 0.0051 0.6605 0.9178; 0.1617 0.9227 0.9411; 0.3488 0.0063 0.2221; 0.5088 0.2450 0.2121; 0.3332 0.1900 0.4582; 0.5285 0.4116 0.4458; 0.3400 0.9904 0.7026; 0.5149 0.2451 0.6932; 0.3320 0.1767 0.9431; 0.5068 0.4424 0.9552; 0.3485 0.4948 0.2159; 0.5219 0.7708 0.1819; 0.3483 0.6750 0.4592; 0.5260 0.9056 0.4503; 0.3057 0.4744 0.6855; 0.5163 0.7388 0.7023; 0.3357 0.6626 0.9639; 0.5089 0.9004 0.9333; 0.6826 0.9991 0.2129; 0.8381 0.2393 0.1836; 0.6729 0.1623 0.4500; 0.8342 0.4133 0.4450; 0.6754 0.9963 0.6966; 0.8230 0.2635 0.6960; 0.6787 0.1630 0.9362; 0.8199 0.3917 0.9067; 0.6461 0.4979 0.1598; 0.8621 0.7528 0.2147; 0.6703 0.6595 0.4603; 0.8435 0.9162 0.4543; 0.7026 0.4873 0.6991; 0.8346 0.7491 0.6961; 0.6553 0.6393 0.9513; 0.8546 0.9117 0.9383"}}, "run_times": ["one phase's search with PET-MAD, and its r²SCAN+rVV10 relaxations in our DFT code, 2 runs (96 atoms): 232 to 321 s each on 8 vCPUs (AMD EPYC).", "one phase's r²SCAN+rVV10 relaxations in our DFT code as a clamped film, with starts and steps from PET-MAD (96 atoms): 291 s on 8 vCPUs (AMD EPYC).", "one route's r²SCAN+rVV10 relaxations and elastic bands in our DFT code, with starts and steps from PET-MAD (96 atoms): 2,568 s on 8 vCPUs (Intel Xeon).", "r²SCAN+rVV10 single points in our DFT code, with a search for lower electronic states and Bader charges (96 atoms): 945 s on 8 vCPUs (Intel Xeon).", "the phases, bands and saddle relaxed again in r²SCAN, in our DFT code, with steps from PET-MAD (96 atoms): 613 s on 8 vCPUs (AMD EPYC).", "r²SCAN single points in our DFT code, with a search for lower electronic states (96 atoms): 183 s on 8 vCPUs (Intel Xeon).", "the phases, bands and saddle relaxed again in PBEsol, in our DFT code, with steps from PET-MAD (96 atoms): 949 s on 8 vCPUs (Intel Xeon).", "PBEsol single points in our DFT code, with a search for lower electronic states (96 atoms): 39 s on 8 vCPUs (AMD EPYC).", "the phases, bands and saddle relaxed again in LDA, in our DFT code, with steps from PET-MAD (96 atoms): 1,437 s on 8 vCPUs (Intel Xeon).", "LDA single points in our DFT code, with a search for lower electronic states (96 atoms): 44 s on 8 vCPUs (Intel Xeon).", "HSE06 single points in our DFT code, with a search for lower electronic states (96 atoms): 27 s on one H100."]}